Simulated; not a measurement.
{"formula": "CsTbCdSe3", "space_group": "Cmcm", "property": "relaxed structure and ground state", "method": {"name": "RPBE", "program": "our DFT code", "in_general": "The crystal is relaxed with density functional theory in our DFT code, a plane-wave PAW code, using RPBE, a GGA functional, with spin. DFT starts from a learned potential's guess (PET-MAD or PET-OMat) where that lies near the starting structure, and from the starting structure too where the guess goes far. A few collinear magnetic orders are tried wherever a moment survives, and the relaxation keeps the starting symmetry unless such an order lowers it. All this is at 0 K, for perfectly ordered crystals, without zero-point energy, spin–orbit coupling, a Hubbard U or long-range dispersion forces.", "caveats": ["Holding 4f in the core can leave false steps in formation energy against La and Lu, which keep it in the valence. We haven't measured them in RPBE. A frozen 4f shell overstates the lanthanides' contraction. In our r²SCAN tests against measured cells, insulators' volumes were typically 2% too large with Pr or Nd and 1 to 2% too small with Dy to Tm, against 0.5% too large with Y, La or Lu.", "Our PAW files hold the 4f electrons of Tb in the core, as those of a trivalent ion, so its 4f moments and levels are left out unless a method treats that shell by name."]}, "notes": ["Tb is calculated as trivalent, with its 4f electrons held in the core, so their moment and levels are left out. Its PAW file is pslibrary's, regenerated by Quantum ESPRESSO 7.5's atomic code with an added f projector that was set by agreement with VASP.", "Holding 4f in the core can leave false steps in formation energy against La and Lu, which keep it in the valence. We haven't measured them in RPBE. A frozen 4f shell overstates the lanthanides' contraction. In our r²SCAN tests against measured cells, insulators' volumes were typically 2% too large with Pr or Nd and 1 to 2% too small with Dy to Tm, against 0.5% too large with Y, La or Lu."], "values": {"volume_Å3_per_atom": 35.34, "density_g_per_cm3": 5.02, "formation_energy_eV_per_atom": -1.338, "band_gap_eV": 2.14, "least_direct_gap_eV": 2.14, "magnetic_order_without_4f_moments": "none"}, "structure": {"cell": {"a": 4.384, "b": 16.932, "c": 11.425}, "sites": [["Cs", "4c", 0, 0.2555, 0.25], ["Tb", "4a", 0, 0, 0], ["Cd", "4c", 0, 0.5375, 0.25], ["Se", "4c", 0, 0.9413, 0.25], ["Se", "8f", 0, 0.387, 0.5476]], "relaxed_in": "RPBE", "starting_structure": "a measured one from the Crystallography Open Database", "before_relaxation": {"space_group": "Cmcm", "cell": {"a": 4.261, "b": 15.832, "c": 11.11}, "sites": [["Cs", "4c", 0, 0.2574, 0.25], ["Tb", "4a", 0, 0, 0], ["Cd", "4c", 0, 0.5416, 0.25], ["Se", "4c", 0, 0.9402, 0.25], ["Se", "8f", 0, 0.3793, 0.546]]}}, "measured": ["Measured at 153 K: a = 4.261 Å, b = 15.832 Å and c = 11.110 Å (Mitchell et al., Inorganic Chemistry, 2003; COD 4313793). The relaxed volume is 13.2% larger. In the measured cell, the relaxed fractional coordinates put every atom within 0.13 Å of its measured place."], "notes_on_the_results": {"notes": ["Relaxed CsTbCdSe₃: space group Cmcm, 12 atoms in the primitive cell, 35.34 Å³ per atom, 5.02 g/cm³", "Neighbours: Cs has 8 Se (2 at 3.83, 4 at 4.00 and 2 at 4.06 Å). Tb has 6 Se (4 at 2.96 and 2 at 3.02 Å) [TbSe₆ octahedron, angles 84 to 96°]. Cd has 4 Se (2 at 2.64 and 2 at 2.73 Å) [CdSe₄ tetrahedron, angles 107 to 122°]. Se1 has 2 Cd at 2.73 Å (107° apart), 2 Tb at 3.02 Å and 2 Cs at 3.83 Å. Se2 has 1 Cd at 2.64 Å, 2 Tb at 2.96 Å and 3 Cs (2 at 4.00 and 1 at 4.06 Å). The shortest Tb–Cd distance is 3.66 Å.", "Formation energy: −1.338 eV per atom, from bcc Cs (space group Im-3m), hcp Tb (space group P6_3/mmc), hcp Cd (space group P6_3/mmc) and trigonal Se (space group P3_121).", "Magnetism: no moments survive from a start with parallel spins. Tb's 4f moment is left out, since its 4f electrons are held in the core.", "Band gap (RPBE): 2.14 eV, direct, at Γ."]}, "run_times": {"this_calculation": ["Our DFT code, RPBE single point (12 atoms, 24 k-points, spin-polarised): 22 s on 4 vCPUs (AMD EPYC).", "Our DFT code, RPBE relaxation, 2 runs (12 atoms, 24 k-points): 20 s (3 steps) and 50 s (7 steps) on 4 vCPUs (AMD EPYC).", "Our DFT code, RPBE relaxation (12 atoms, 120 k-points, 2 steps): 23 s on 16 vCPUs (Intel Xeon).", "Our DFT code, RPBE single point with band energies, 2 runs (12 atoms, 24 k-points): 12 s (bands at 4 k-points) and 28 s (bands at 48 k-points) on 4 vCPUs (AMD EPYC).", "Together these used 15 vCPU-minutes."]}}